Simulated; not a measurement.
{"formula": "KNdSiS4", "space_group": "P2_1", "property": "dielectric response", "method": {"name": "r²SCAN perturbation theory for the field, and r²SCAN+rVV10 finite displacements for the vibrations, at 0 K", "program": "our DFT code", "known_error": "In our tests against measurements, in r²SCAN, electronic permittivities of main-group and closed-shell compounds were typically 4% too high (65 crystals), and static ones under 20 were 4% off (85, mostly measured at room temperature), but no tested crystal had 4f in the core without being an oxide."}, "notes": ["The indices and the reflectance, at normal incidence, hold well below the gap and above the vibrations, and the polarisability is by Clausius and Mossotti's relation. A single permittivity is a mean over directions, and the single index and the reflectance follow from the mean electronic permittivity. The principal indices are listed lowest first, and the birefringence is their spread.", "Tensors have x along a and y in the plane of a and b, and a Born tensor is that of the atom at its site's listed position, with a row for each direction of the field. An element's sites are numbered in the structure's order.", "The listed frequencies are harmonic, at Γ and transverse, with each degenerate set given once. Stability away from Γ wasn't calculated.", "The static permittivity is for a cell that keeps its shape, so it leaves out any part from a piezoelectric strain.", "The remaining notes are on the crystal's structure and ground state.", "Nd is calculated as trivalent, with its 4f electrons held in the core, so their moment and levels are left out. Its PAW file is pslibrary's, regenerated with an added f projector that was set by agreement with VASP.", "The gap in r²SCAN+rVV10 is usually too narrow, but the 4f levels that are left out, above all Pr's and Tb's, can really lie inside a wide gap, and make the real one narrower still."], "structure": {"cell": {"a": 6.491, "b": 6.612, "c": 8.554, "beta": 107.76}, "sites": [["K", "2a", 0.2244, 0, 0.433], ["Nd", "2a", 0.2708, 0.0147, 0.9488], ["Si", "2a", 0.2849, 0.487, 0.1857], ["S", "2a", 0.0904, 0.4865, 0.3411], ["S", "2a", 0.0971, 0.4497, 0.9353], ["S", "2a", 0.4817, 0.7502, 0.2187], ["S", "2a", 0.4829, 0.75, 0.7674]], "relaxed_in": "r²SCAN+rVV10", "starting_structure": "a calculated one from the Open Quantum Materials Database"}, "values": {"static_permittivity": 9.32, "electronic_permittivity": 4.4, "ionic_permittivity": 4.92, "refractive_index": 2.1, "principal_refractive_indices": [1.941, 2.146, 2.199], "birefringence": 0.258, "reflectance_below_the_gap": 0.126, "electronic_polarisability_Å3_per_formula_unit": 22.2, "static_permittivity_tensor": [[10.3, 0, -0.02], [0, 11.4, 0], [-0.02, 0, 6.35]], "electronic_permittivity_tensor": [[4.83, 0, -0.05], [0, 4.61, 0], [-0.05, 0, 3.77]], "born_charges_e": [{"site": "K", "mean": 1.34, "tensor": [[1.15, -0.01, -0.02], [0, 1.17, 0.01], [-0.08, -0.02, 1.71]]}, {"site": "Nd", "mean": 3.43, "tensor": [[4.37, -0.03, -0.11], [0.05, 3.63, -0.01], [0.12, 0.14, 2.27]]}, {"site": "Si", "mean": 2.3, "tensor": [[2.98, 0.09, -0.01], [0.07, 2.39, 0.33], [-0.4, 0.03, 1.53]]}, {"site": "S1", "mean": -1.73, "tensor": [[-2.42, 0.05, 0.18], [0.07, -1.04, 0.02], [0.32, 0.06, -1.74]]}, {"site": "S2", "mean": -1.83, "tensor": [[-2.24, 0.29, -0.23], [0.28, -1.82, -0.29], [-0.14, -0.15, -1.42]]}, {"site": "S3", "mean": -1.78, "tensor": [[-1.93, -0.08, 0.18], [-0.08, -2.26, 0.23], [0.12, 0.16, -1.15]]}, {"site": "S4", "mean": -1.73, "tensor": [[-1.91, -0.01, 0.01], [0.01, -2.07, 0.19], [0.06, 0.07, -1.21]]}], "infrared_active_frequencies_cm-1": [75, 78, 79, 83, 83, 89, 91, 94, 116, 117, 125, 135, 140, 150, 155, 162, 163, 165, 173, 186, 190, 204, 222, 225, 235, 248, 262, 272, 275, 294, 299, 406, 408, 509, 511, 526, 534, 566, 567], "permittivity_that_each_adds": [0.01, 0.11, 0.01, 1.01, 0.05, 0.05, 0.36, 0.15, 0.01, 0.0, 0.0, 0.37, 0.06, 0.0, 0.57, 0.09, 0.06, 0.8, 0.19, 0.08, 0.02, 0.03, 0.02, 0.13, 0.0, 0.06, 0.06, 0.14, 0.01, 0.0, 0.08, 0.0, 0.01, 0.14, 0.01, 0.01, 0.07, 0.0, 0.15], "other_optical_frequencies_cm-1": [], "highest_polar_longitudinal_frequency_cm-1": 596}, "ground_state": {"method": "r²SCAN+rVV10", "program": "our DFT code", "energy_above_hull_meV_per_atom": 0, "magnetic_order_without_4f_moments": "none"}, "notes_on_the_results": {"notes": ["Of the 4.92 that the ions add to the mean permittivity, 1.01 comes from the vibration at 83 cm⁻¹ (kinetic energy 53% S, 29% Nd and 12% K), 0.80 from that at 165 cm⁻¹ (52% S and 37% Nd) and 0.57 from that at 155 cm⁻¹ (47% S, 33% Nd and 18% Si). The lowest vibration that adds 0.1 or more is at 78 cm⁻¹ (80% K and 13% Nd), and adds 0.11. The polar vibrations' mean frequency, weighted by what each adds and taken over inverse squares, is 120 cm⁻¹.", "The lowest optical vibration's kinetic energy is 61% K, 27% Nd and 11% S, and the highest one's 66% Si and 33% S."]}, "run_times": {"this_property": ["Our DFT code, r²SCAN+rVV10 finite-difference Γ-point phonons with their ground state (14 atoms, 24 k-points): 30 min on 16 vCPUs (Intel Xeon).", "Our DFT code, r²SCAN DFPT permittivity and Born charges with their ground state (14 atoms, 24 k-points, 32-point k-mesh for the field's response in a reduced basis, 6×6×6 k-mesh for the sum of the electric susceptibility): 86 s on 16 vCPUs (AMD EPYC).", "Together these used 8.3 vCPU-hours."]}}